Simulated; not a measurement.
{"formula": "TiNiSn", "space_group": "F-43m", "property": "band gap under pressure", "method": {"name": "r²SCAN, from cells of slightly less and more volume with the shape and atoms relaxed, at 0 K", "program": "dft", "known_error": "In our tests of r²SCAN on nine mostly stiff crystals without moments, the gap's dE/d ln V was on average 1.0 eV from the measured one and its dE/dP 7 meV per GPa, though a soft crystal's error per GPa can be many times that."}, "notes": ["The slopes leave out spin–orbit coupling, which can change them.", "The remaining notes are on the crystal's structure and ground state.", "In an intermetallic compound, boride, carbide or silicide of a transition metal, the gap in r²SCAN can be too wide as well as too narrow."], "caution": "Some of these results are doubtful; see the notes after them.", "structure": {"cell": {"a": 5.905}, "sites": [["Ti", "4a", 0, 0, 0], ["Ni", "4c", 0.25, 0.25, 0.25], ["Sn", "4b", 0.5, 0.5, 0.5]], "relaxed_in": "r²SCAN", "starting_structure": "a calculated one from the Materials Project"}, "values": {"gap_slope_with_pressure_meV_per_GPa": 4.1, "gap_slope_with_log_volume_eV": -0.56, "least_direct_gap_slope_with_log_volume_eV": -1.88, "hydrostatic_bulk_modulus_GPa": 137}, "measured": ["The measured bulk modulus is 124.9 GPa (quoted by Dasmahapatra et al., The Journal of Physical Chemistry C, 2020).", "Crystals usually soften as they warm, so a modulus that is measured at room temperature tends to lie below the true one at 0 K."], "ground_state": {"method": "r²SCAN", "program": "dft", "energy_above_hull_meV_per_atom": 0, "band_gap_eV": 0.54, "band_gap_with_spin_orbit_eV": 0.54, "magnetic_order": "none"}, "notes_on_the_results": {"notes": ["With 2% less and more volume (steps of 0.02 in ln V), and the shape and atoms relaxed, the pressure changes by +2.87 and −2.62 GPa, which is a bulk modulus of 137 GPa.", "The r²SCAN gap changes by +11 meV when squeezed and by −11 meV when stretched, so dE/d ln V is −0.56 eV and dE/dP is 4.1 meV per GPa.", "The least direct gap changes by +38 meV when squeezed and by −37 meV when stretched, so its dE/d ln V is −1.88 eV and its dE/dP is 13.7 meV per GPa.", "A slope of under 1 eV in the volume is within the method's error, so even its sign is unsure.", "The remaining notes are on the crystal's structure and ground state.", "Learned potentials relaxed some other structures of this formula and put them higher, and DFT didn't calculate them, so one may still be lower."]}, "run_times": {"this_property": ["r²SCAN relaxation in a fixed cell, 3 runs (3 atoms, 9×9×9 k-mesh, 1 step): 5 to 7 s each on 4 vCPUs, summing to 17 s.", "r²SCAN single point with band energies, 3 runs (3 atoms, 432 k-points, bands at 34 k-points): 2 to 3 s each on 4 vCPUs (AMD EPYC), summing to 7 s.", "Together these used 96 vCPU-seconds."]}}